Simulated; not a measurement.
{"formula": "Sr5In2N4", "space_group": "Cmce", "property": "electric field gradients and quadrupole couplings", "method": {"name": "r²SCAN", "program": "dft", "known_error": "In our tests on 74 crystals, none a known magnet or with a U, 83 quadrupole couplings lay typically 10% from the measured ones, but small ones can be far off, and in four salts with nearly degenerate d orbitals Fe's Mössbauer splittings were mostly 1.6 to 3 times too large."}, "notes": ["The gradients are for atoms at rest. Vzz is the tensor's principal value of largest size. A coupling is the size of eQVzz/h, for the isotope's tabulated quadrupole moment Q (Stone, IAEA, INDC(NDS)-0833, 2021). A site's number counts its element's sites in the structure's order.", "Spin–orbit coupling is left out, which can move the gradients at and beside In. In our tests it moved some heavy elements' by next to nothing, and Bi's in Bi₂Se₃ by over half.", "The gradients are those of the magnetic state, whose order, uneven filling of the orbitals or slight distortion can give a site a gradient or an asymmetry that the structure's symmetry forbids. Where it makes a site's atoms differ, the largest is given. An NQR line leaves out the hyperfine field of that order, which would split it."], "values": {"sites": {"Sr1": {"Vzz_1e21_V_per_m2": 20.9, "asymmetry": 0.23, "isotope": "87Sr", "quadrupole_coupling_size_MHz": 154, "highest_NQR_line_MHz": 25.5}, "Sr2": {"Vzz_1e21_V_per_m2": 12.0, "asymmetry": 0.11, "isotope": "87Sr", "quadrupole_coupling_size_MHz": 88.8, "highest_NQR_line_MHz": 14.8}, "Sr3": {"Vzz_1e21_V_per_m2": -9.2, "asymmetry": 0.32, "isotope": "87Sr", "quadrupole_coupling_size_MHz": 67.9, "highest_NQR_line_MHz": 11.2}, "In": {"Vzz_1e21_V_per_m2": 14.7, "asymmetry": 0.41, "Vzz_axis": "along a", "isotope": "115In", "quadrupole_coupling_size_MHz": 274, "highest_NQR_line_MHz": 45.1}, "N1": {"Vzz_1e21_V_per_m2": 3.82, "asymmetry": 0.48, "isotope": "14N", "quadrupole_coupling_size_MHz": 1.89, "highest_NQR_line_MHz": 1.64}, "N2": {"Vzz_1e21_V_per_m2": 4.11, "asymmetry": 0.2, "isotope": "14N", "quadrupole_coupling_size_MHz": 2.03, "highest_NQR_line_MHz": 1.62}}}, "structure": {"cell": {"a": 5.235, "b": 12.098, "c": 15.496}, "sites": [["Sr", "4a", 0, 0, 0], ["Sr", "8f", 0, 0.1193, 0.3259], ["Sr", "8f", 0, 0.2299, 0.5789], ["In", "8f", 0, 0.0942, 0.8059], ["N", "8f", 0, 0.083, 0.1561], ["N", "8f", 0, 0.1946, 0.9226]], "relaxed_in": "r²SCAN", "starting_structure": "a guess, made by putting other elements into another crystal's structure, and relaxing or resizing it with learned potentials"}, "ground_state": {"method": "r²SCAN", "program": "dft", "energy_above_hull_meV_per_atom": 0, "magnetic_order": "antiferromagnetic", "kind_of_order_is_decided_in_this_method": false}, "notes_on_the_results": {"notes": ["By Löwdin's projections, In's p orbital along the axis of Vzz holds 0.63 electrons, and the two across it 0.59 each on average. These counts move charge from anions to cations, so they compare only between sites with like neighbours, and to about 0.03 electron. In our tests an imbalance of under 0.2 electron followed the gradient poorly.", "At Sr1, Sr2, Sr3, N1 and N2, a coarser mesh of k-points may change the gradient by up to a quarter, or by 0.04 × 10²¹ V/m² where it is small.", "The remaining notes are on the crystal's structure and ground state.", "The magnetic order is undecided, since the lowest states are too close to rank with confidence. Each spin is spread over several atoms or lies between them. The spin density's absolute value adds up to 0.58 μB per formula unit, and the moments within atomic spheres, without their signs, to 0.10. The state that counts as parallel spins has a net moment of 0.59 μB per formula unit. DFT often gives a metal weak moments that the real one lacks, so this one's may not be real.", "Another opposed order of its spins, which wasn't relaxed, may lie as low, and would have somewhat different moments and bands."]}, "run_times": {"this_property": ["r²SCAN single point with electric field gradients, 2 runs (44 atoms, spin-polarised): 73 s (60 k-points) and 2.0 min (120 k-points) on 16 vCPUs (Intel Xeon).", "r²SCAN single point (44 atoms, 96 k-points, spin-polarised): 5.3 min on 16 vCPUs (Intel Xeon).", "Together these used 2.3 vCPU-hours."]}}